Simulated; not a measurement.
{"formula": "Sr2La3PaN6", "space_group": "C2/m", "property": "refractive index and optical absorption", "method": {"name": "r²SCAN by independent particles, moved to HSE06's gap, without excitons, local fields, phonons or spin–orbit coupling", "program": "dft", "known_error": "In our tests on 54 crystals with direct gaps over 1.2 eV, it missed the refractive index measured below the gap by 3% on average, while Abbe numbers were about a quarter too high, and absorption near the edge was often only half the measured."}, "notes": ["The onsets share the error of HSE06's gap. In our three tests on gaps that end in an empty f level, HSE06 without spin–orbit coupling lay 0 to 1.1 eV above the measured optical gap.", "Coordinates of k are in the reciprocal axes of the conventional cell.", "The remaining notes are on the crystal's structure and ground state.", "Few compounds of Pa have been made, so a missing competing phase is likelier than usual.", "With spin–orbit coupling a gap in r²SCAN is usually too narrow, so it needn't be nearer the real one than the gap without."], "caution": "Some of these results are doubtful; see the notes after them.", "values": {"refractive_index_at_long_wavelengths": 2.64, "electronic_permittivity": 6.96, "refractive_index_at_589_nm": 3.09, "refractive_index_at_589_nm_by_polarisation": {"at 18° from c": 2.93, "along b": 3.07, "at 38° from a": 3.28}, "birefringence_at_long_wavelengths": 0.083, "birefringence_at_589_nm": 0.354, "abbe_number": null, "onset_of_direct_absorption_at_1_per_μm_eV": 1.86, "onset_above_band_gap_eV": 0.21, "onset_of_direct_absorption_at_10_per_μm_eV": 2.16, "direct_absorption_at_589_nm_per_μm": 8.1, "efficiency_of_an_ideal_solar_cell_0.5_μm_thick_by_direct_absorption_percent": 22.9}, "structure": {"cell": {"a": 6.443, "b": 11.178, "c": 6.384, "beta": 109.58}, "sites": [["Sr", "4g", 0, 0.167, 0], ["La", "2c", 0, 0, 0.5], ["La", "4h", 0, 0.3379, 0.5], ["Pa", "2b", 0, 0.5, 0], ["N", "4i", 0.2902, 0, 0.2494], ["N", "8j", 0.2229, 0.3573, 0.2424]], "relaxed_in": "r²SCAN", "starting_structure": "a calculated one from the Alexandria database"}, "ground_state": {"method": "r²SCAN", "program": "dft", "energy_above_hull_meV_per_atom": 13, "magnetic_order": "none"}, "notes_on_the_results": {"notes": ["Every transition is moved up by 0.66 eV, which makes the least direct gap 1.65 eV, as in HSE06. That is also its band gap.", "The transition across r²SCAN's least direct gap, at the zone-boundary point k = (0.5, 0.5, −0.5), is weak: its Kane energy 2|p|²/m is 0.01 eV, as a mean over polarisations. The first transition at that point whose mean Kane energy is 1 eV or more lies 2.41 eV higher.", "Some polarisation reaches 1 per μm at 1.83 eV, and at 2.01 eV all of them do, a spread of 0.18 eV. The first polarisation lies at 10° from c and the last along b, 90° apart.", "Up to 9 eV, the mean ε₂, smoothed by 0.1 eV, has a peak of 6.3 at 6.2 eV.", "Light of 589 nm lies above the direct gap, so the index there is the real part of a complex one, which we haven't tested and which can change fast with the wavelength. The mean index doesn't rise from 656 nm to 486, where it is 3.06 and 2.90, so it has no Abbe number.", "Sunlight (AM1.5G) offers 24.0 mA/cm² above the band gap of 1.65 eV, of which a film 500 nm thick on a mirror, with no reflection at its front, absorbs 18.5. With only the radiative loss of a perfect absorber with that gap, a film's efficiency would be 22.9%.", "If p, d or f levels of Pa form a band edge, spin–orbit coupling mixes them, which can brighten a weak or forbidden transition, though not one that parity forbids, and can shrink the spread between polarisations. r²SCAN misplaces the f levels of La and Pa, so the transitions from or to them are unreliable.", "Spin–orbit coupling, which is left out, narrows the least direct gap by 0.21 eV, and may move the onsets by as much. The absorption at 589 nm could then be much stronger.", "The remaining notes are on the crystal's structure and ground state.", "At its size, the gap in r²SCAN is typically 20 to 40% too narrow, by our tests, and can be under half the real one."]}, "run_times": {"this_property": ["HSE06 single point with band energies (12 atoms, 80 k-points, bands at 3 k-points): 2.8 min on 16 vCPUs (Intel Xeon).", "r²SCAN single point with independent-particle optics (12 atoms, 100 k-points, 150 bands, k·p interpolation between the k-points): 2.1 min on 4 vCPUs (Intel Xeon).", "r²SCAN single point with independent-particle optics (12 atoms, 100 k-points, 1 k-point for the optics, 75 empty bands): 46 s on 4 vCPUs (Intel Xeon).", "Together these used 57 vCPU-minutes."]}}